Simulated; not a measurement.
{"formula": "ScCu3Si2", "space_group": "Immm", "property": "orbital make-up of the electronic states", "method": {"name": "r²SCAN, with Löwdin's projections of the states", "program": "our DFT code", "known_error": "In our tests on 61 crystals, our DFT code and VASP agreed within 0.05 eV on a centre and 1 point on a share nine times in ten, but another choice of orbitals often changes a share by 10 to 60% of itself, and typically moves a centre by 0.1 eV, or by 0.3 for an early metal's d and 0.7 for a metal's p."}, "notes": ["Our DFT code projects the states on free atoms' orbitals, made orthogonal by Löwdin's method, and our own script averages over energy, so counts and shares are approximate.", "A shell's centre is the mean energy of the middle 80% of its filled states, over all its element's atoms, and its marks are the means around their 10% and 90% points. Its count includes its share of the bonds, so a formally empty shell has one too.", "Energies are from the Fermi level, and states are counted down to −12 eV, or −17 for Sc 3d and Si 3p. A shell may have gaps between its marks, so its centre is a mean and needn't be a level. Weight in a distant band can pull a mark far out, and the centre too.", "Densities of states are of both spins, and are converged to about 5%, except beside narrow peaks and in dips. Those at the Fermi level are averaged over about 0.1 eV, so beside a steep edge they take in its tail.", "The rest of the states lies in shells that aren't named, such as most elements' outer s, or in no orbital, as between the atoms. Most metals' empty p shells aren't projected on, so their neighbours' counts and shares take in part of that weight.", "The d shell of Sc is wide enough to take in part of the neighbours' states, so its weight in the filled states and at the Fermi level can be too high."], "values": {"filled_shells": {"Sc 3d": {"electrons_per_atom": 2.0, "centre_eV": -2.39, "lower_mark_eV": -6.8, "upper_mark_eV": -0.3}, "Cu 3d": {"electrons_per_atom": 9.7, "centre_eV": -3.55, "lower_mark_eV": -4.7, "upper_mark_eV": -2.3}, "Si 3p": {"electrons_per_atom": 3.4, "centre_eV": -3.57, "lower_mark_eV": -6.5, "upper_mark_eV": -0.7}}, "states_at_the_fermi_level_per_eV_per_atom": 0.28, "mean_states_per_eV_per_atom_in_ranges_from_the_fermi_level": {"−1.5 to 0 eV": 0.47, "−0.3 to 0 eV": 0.35, "0 to 0.3 eV": 0.22, "0 to 1.5 eV": 0.25}, "shares_at_the_fermi_level_percent": {"Sc 3d": 34, "Si 3p": 34, "Cu 3d": 18, "the rest": 14}, "states_at_the_fermi_level_per_eV_per_atom_of_its_element": {"Sc 3d": 0.57, "Cu 3d": 0.1, "Si 3p": 0.28}}, "structure": {"cell": {"a": 3.954, "b": 7.013, "c": 12.179}, "sites": [["Sc", "4i", 0, 0, 0.1338], ["Cu", "4g", 0, 0.3324, 0], ["Cu", "8l", 0, 0.2032, 0.3216], ["Si", "4h", 0, 0.3351, 0.5], ["Si", "4j", 0.5, 0, 0.3144]], "relaxed_in": "r²SCAN", "starting_structure": "a calculated one from the Alexandria database"}, "ground_state": {"method": "r²SCAN", "program": "our DFT code", "energy_above_hull_meV_per_atom": 78, "magnetic_order": "none"}, "notes_on_the_results": {"notes": ["Within 1.5 eV of the Fermi level the density of states, per eV and atom and averaged over about 0.1 eV, is highest (0.63) at +1.40 eV. Within 1.5 eV of the Fermi level it is lowest (0.13) at +0.75 eV."]}, "run_times": {"this_property": ["Our DFT code, r²SCAN single point with density of states (12 atoms, 10×10×10 k-mesh, 18×18×18 k-mesh for the density of states): 83 s on 16 vCPUs (AMD EPYC)."]}}